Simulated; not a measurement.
{"subject": "Segregation of O as an interstitial to the Σ5 (210)[001] symmetric tilt boundary of NiSi2 (fluorite)", "series": ["Guests as interstitials at the Σ5 (210)[001] symmetric tilt boundary of NiSi2 (fluorite), in which the guest changes", "O as an interstitial at the grain boundaries of NiSi2 (fluorite), in which the boundary changes"], "method": "Plane-wave PAW r²SCAN, at a cutoff of 540 eV, with no spin–orbit coupling, zero-point energy or entropy. The periodic cell has 252 sites and one guest for every 1.30 nm² of the boundary, 10.8 Å from its images. Its size is fixed, and its second boundary, whose atoms are held, is 12.9 Å away. The learned potential PET-MAD proposed forms at the boundary from 66 starts. r²SCAN relaxed 6 of those forms, mostly the likeliest to be lowest. The perfect crystal, in a cell of 96 sites, was searched likewise. Throughout, the perfect crystal included, the guest is an added atom. It may prefer another sort of site, which isn't compared here. A guest beside a vacancy wasn't tried, and a large one may lie lower there. Relaxations ran to 0.015 eV/Å, looser than the program's default, on 3 k-points with a Gaussian smearing of 0.25 eV. Each energy is a single point on 19 k-points, at a smearing of 0.15 eV, with a search for lower electronic states, extrapolated to no smearing. In those the program solves a few k-points and interpolates to the rest, which isn't its default, and the search's trials take a coarser mesh. The other cells' meshes are about as dense. The other methods are such single points on r²SCAN's lowest structures, scaled to their own volume of NiSi2: PBEsol (510 eV, lengths × 1.0007) and RPBE (510 eV, lengths × 1.0174). Neighbours are an element's atoms up to 1.25 times as far as its nearest. A segregation energy is a form's energy less that of the guest's lowest form in the perfect crystal, so a negative one means that the boundary binds it. Whether the guest would dissolve or precipitate isn't tested.", "known_errors": "In our tests on 6 cases in conducting compounds, twice the area moved the lowest segregation energy by 0.03 eV on average (3% of the mean size, and at most 0.05 eV), and the change in the work of separation by 0.02 eV on average (2% of the mean size, and at most 0.03 eV). Harder searches on other potentials found a form over 0.05 eV lower, in the bulk or at the boundary, in 1 of 20 random cases, and on the faces in 1 of 20. The wider cells were of NiAl, RuAl and TiN, the searches were in those, ZrN and TaN, and neither had a silicide or an antisite. An added guest in a conducting compound has many forms. ", "lab_check": "Too few measurements could be compared to pass or fail our segregation energies in conducting compounds. Against the only one, a loosely measured free energy in NiAl, r²SCAN bound the guest too strongly, by 438% of the measured size.", "clean_boundary": {"method": "r²SCAN", "crystal": "fluorite", "sigma": 5, "disorientation_deg": 36.87, "energy_J_m2": 0.953, "excess_volume_A": 0.22, "roomiest_hole_radius_A": 2.45, "roomiest_hole_radius_in_the_bulk_A": 2.33, "repeat_in_coincidence_cells": 2, "found_by": "A search of 6,243 trials on interatomic potentials, ranked by the learned PET-MAD, varied the grains' slide, the boundary's number of atoms and its repeat, at the crystal's composition. r²SCAN relaxed the lowest candidates, and this is the lowest of those that ended soundly, or the simplest that ties with it. Another form lies within 3% of its energy."}, "in_the_perfect_crystal": [{"form": "interstitial", "r²SCAN": {"nearest_site_of_the_clean_cell_A": 1.39, "guest_to_neighbours_A": {"Si": [1.67, 1.67], "Ni": [1.9]}, "guest_Voronoi_volume_A3": 11.4, "largest_move_of_the_host_A": 0.43, "guest_Bader_charge_e": -1.66}}], "at_the_boundary": [{"form": "interstitial, 1.3 Å from the plane", "such_places_per_nm2": 1.54, "r²SCAN": {"nearest_site_of_the_clean_cell_A": 1.51, "guest_to_neighbours_A": {"Si": [1.71, 1.71], "Ni": [2.14]}, "guest_Voronoi_volume_A3": 14.1, "largest_move_of_the_host_A": 1.25, "guest_Bader_charge_e": -1.66, "segregation_energy_eV": -2.06}}, {"form": "interstitial, 0.2 Å from the plane", "such_places_per_nm2": 1.54, "r²SCAN": {"nearest_site_of_the_clean_cell_A": 1.44, "guest_to_neighbours_A": {"Si": [1.73, 1.74, 1.75]}, "guest_Voronoi_volume_A3": 11.7, "largest_move_of_the_host_A": 0.34, "guest_Bader_charge_e": -1.79, "segregation_energy_eV": -1.5}}, {"form": "interstitial, 0.3 Å from the plane", "such_places_per_nm2": 1.54, "r²SCAN": {"nearest_site_of_the_clean_cell_A": 1.27, "guest_to_neighbours_A": {"Si": [1.72, 1.82, 1.84]}, "guest_Voronoi_volume_A3": 12.9, "largest_move_of_the_host_A": 1.52, "guest_Bader_charge_e": -1.76, "segregation_energy_eV": -1.44}}, {"form": "interstitial, 0.5 Å from the plane", "such_places_per_nm2": 1.54, "r²SCAN": {"nearest_site_of_the_clean_cell_A": 1.41, "guest_to_neighbours_A": {"Si": [1.69, 1.72], "Ni": [2.03]}, "guest_Voronoi_volume_A3": 12.3, "largest_move_of_the_host_A": 0.4, "guest_Bader_charge_e": -1.66, "segregation_energy_eV": -1.2}}, {"form": "interstitial, 0.2 Å from the plane", "such_places_per_nm2": 1.54, "r²SCAN": {"nearest_site_of_the_clean_cell_A": 1.36, "guest_to_neighbours_A": {"Si": [1.67, 1.68], "Ni": [2.0]}, "guest_Voronoi_volume_A3": 12.5, "largest_move_of_the_host_A": 0.51, "guest_Bader_charge_e": -1.68, "segregation_energy_eV": -1.08}}, {"form": "interstitial, 0.2 Å from the plane", "such_places_per_nm2": 1.54, "r²SCAN": {"nearest_site_of_the_clean_cell_A": 1.31, "guest_to_neighbours_A": {"Si": [1.71, 1.75, 1.81]}, "guest_Voronoi_volume_A3": 12.5, "largest_move_of_the_host_A": 0.6, "guest_Bader_charge_e": -1.79, "segregation_energy_eV": -1.08}}], "lowest_form": {"segregation_energy_eV": {"r²SCAN": -2.06, "PBEsol": -1.73, "RPBE": -1.78}, "agreement": "The methods agree on the sign. In r²SCAN, PBEsol and RPBE the boundary binds the guest. They span 0.33 eV, or 16% of the largest."}, "cohesion": {"method": "The cell is parted at the weakest cut that was found for the clean boundary (others may be as weak) by 13 Å of vacuum, with a dipole correction, and relaxed. The change in the work of separation is the guest's energy on the faces less that in its lowest form at the boundary (Rice and Wang's measure), so a positive one strengthens it and a negative one embrittles it. This is ideal brittle parting, with no plasticity, and it matters only as far as the guest gathers there. r²SCAN relaxed 4 of the potential's forms on the faces.", "lab_check": "Too few measurements could be compared to pass or fail our changes to cohesion in conducting compounds. r²SCAN had the right sign for 0 of 2 guests that mechanical tests find to strengthen NiAl's boundaries, or for 2 of 2 with the guest left where the cut finds it. No other compound was checked.", "with_the_guest_in_its_lowest_form_on_or_just_under_either_face": {"form": "added, 0.2 Å beneath the outermost plane of a face that ends in Si", "r²SCAN": {"guest_to_neighbours_A": {"Si": [1.68, 1.7]}, "largest_move_of_the_host_A": 0.22, "guest_Bader_charge_e": -1.65, "change_in_work_function_eV": 0.04, "segregation_energy_eV": -3.0}, "change_in_work_of_separation_eV_per_guest": {"r²SCAN": -0.94, "PBEsol": -1.22, "RPBE": -1.07}, "at_this_coverage": {"r²SCAN": {"J_m2": -0.12, "percent_of_the_clean_work": -5.4}}, "agreement": "The methods agree on the sign. In r²SCAN, PBEsol and RPBE it lowers the work of separation of the boundary. They span 0.28 eV, or 23% of the largest."}, "with_the_guest_left_where_that_cut_finds_it": {"form": "added, 1.2 Å beneath the outermost plane of a face that ends in Si, though open to the vacuum", "r²SCAN": {"guest_to_neighbours_A": {"Si": [1.68, 1.68]}, "largest_move_of_the_host_A": 0.44, "guest_Bader_charge_e": -1.67, "change_in_work_function_eV": 0.01, "segregation_energy_eV": -2.33}, "change_in_work_of_separation_eV_per_guest": {"r²SCAN": -0.26, "PBEsol": -0.54, "RPBE": -0.45}, "at_this_coverage": {"r²SCAN": {"J_m2": -0.03, "percent_of_the_clean_work": -1.5}}, "agreement": "The methods agree on the sign. In r²SCAN, PBEsol and RPBE it lowers the work of this parting, which isn't the easiest. They span 0.28 eV, or 52% of the largest."}}, "structure": {"about": "The lowest form at the boundary, relaxed in r²SCAN, in Å, from the guest outwards. The boundary is normal to z.", "cell": [[10.772, 0.0, 0.0], [5.386, 12.044, 0.0], [0.0, 0.0, 25.739]], "atoms": "O 0.00 0.00 0.00; Si -1.35 0.52 -0.91; Si 1.35 0.52 -0.90; Ni -0.01 0.34 2.11; Ni 0.00 1.18 -2.70; Si -1.35 2.12 1.58; Si 1.32 2.22 1.68; Si 2.22 -2.10 0.73; Ni -2.71 -1.24 -1.35; Si -1.27 -1.55 2.61; Ni 2.77 -1.25 -1.31; Si 1.27 -1.51 2.72; Si -2.70 -1.97 0.78; Ni 2.53 2.31 -0.28; Ni -2.58 2.30 -0.30; Si 1.38 -0.63 -3.13; Si -1.37 -0.63 -3.15; Si -1.31 -3.01 -1.93; Si 1.30 3.00 -2.01; Si -1.30 2.98 -2.04; Si 1.34 -3.02 -1.99; Ni 0.05 -3.88 -0.36; Si -4.06 0.51 -0.63; Si -1.44 0.76 3.81; Si 1.39 0.75 3.86; Si 4.07 0.62 -0.66; Si -1.40 -3.98 1.37; Ni 0.01 -2.37 -3.82; Si 1.48 4.32 0.41; Si -1.60 4.32 0.26; Si 1.40 -4.19 1.42; Si 4.02 2.07 1.44; Ni 0.00 -3.51 3.19; Si -4.05 2.11 1.41; Si 4.55 -1.66 0.32; Si -1.35 1.83 -4.40; Si 1.37 1.85 -4.39; Ni -0.01 4.82 -1.32; Ni 2.85 2.42 3.36; Ni -2.77 2.59 3.31; Ni 4.04 -1.68 2.57; Si -4.05 -0.61 -3.10; Si -1.07 4.31 2.59; Si 4.06 -0.60 -3.15; Ni 1.35 4.33 2.67; Ni -2.77 -1.09 4.35; Si -4.32 -1.61 2.58; Ni 2.60 -1.10 4.52; Si -4.01 2.99 -1.93; Si 4.00 3.03 -1.91; Si -4.04 -3.00 -1.99; Si 4.06 0.48 3.59; Si -4.11 0.70 3.63; Ni 5.41 0.21 1.43; Ni 2.70 0.03 -4.92; Ni -2.73 0.02 -4.92; Ni -0.05 1.33 5.58; Si -3.99 -3.96 1.43; Si -1.44 -5.61 -0.62; Si -1.39 -2.89 4.94; Si 1.49 -5.67 -0.61; Ni -2.68 3.63 -3.81; Ni 2.68 3.67 -3.79; Si 1.29 -2.90 5.01; Si 1.35 -1.74 -5.57; Si -1.36 -1.75 -5.59; Si 1.34 3.16 4.93; Ni 5.37 1.19 -2.48; Ni -2.68 -4.85 -2.50; Ni 2.68 -4.86 -2.54; Si -1.42 3.14 5.08; Si -1.35 -4.19 -4.29; Si 4.03 1.84 -4.27; Si 1.34 -4.20 -4.31; Si -4.07 1.83 -4.29; Si -1.41 -0.46 6.15; Si 1.28 -0.45 6.22; Si 3.77 4.42 2.63; Si -1.34 5.43 -3.15; Si 1.33 5.44 -3.14; Ni -5.41 -3.71 -0.33; Si -1.42 -5.30 3.61; Ni 0.04 2.48 -6.14; Si 1.37 -5.32 3.69; Ni -2.72 -5.90 1.43; Ni -0.11 4.92 4.54; Si 5.29 4.04 0.81; Si -3.98 -5.46 -0.68; Si -1.34 0.67 -6.68; Si 1.36 0.67 -6.73; Si 4.03 -2.86 4.88; Ni -5.38 -2.37 -3.84; Si -4.07 -2.90 5.00; Si 4.05 -1.73 -5.59; Si -4.07 -1.73 -5.61; Ni -0.09 -2.26 6.78; Si -1.34 4.28 -5.57; Si 1.35 4.30 -5.57; Ni -5.30 -3.64 3.26; Si 4.06 3.16 5.06; Si -4.02 -4.20 -4.30; Ni 5.41 4.76 -1.30; Si 4.00 -0.46 6.19; Si -4.08 -0.49 6.16; Si 4.06 5.41 -3.08; Ni 0.00 -1.09 -7.38; Ni 2.72 -3.56 -6.07; Ni -2.71 -3.56 -6.09; Si -6.71 -3.02 -2.05; Ni 2.65 -4.70 5.50; Ni -2.72 -4.73 5.44; Si 1.31 1.97 7.35; Si -4.03 -5.53 3.59; Ni -0.01 -6.00 -4.90; Si -1.41 1.96 7.36; Ni 5.37 1.28 5.47; Si 4.01 0.69 -6.74; Si -4.08 0.67 -6.70; Si -6.79 -3.87 1.52; Si 4.00 4.30 -5.57; Ni 2.67 3.77 6.82; Ni -2.80 3.77 6.84; Ni -2.74 0.15 7.95; Ni 2.66 0.18 7.99; Si 1.32 5.57 6.19; Ni 5.35 2.47 -6.08; Si -1.42 5.57 6.22; Si 1.35 -2.91 -7.84; Si 1.29 -4.07 7.31; Si -1.41 -4.10 7.30; Ni 5.33 5.00 4.36; Si 6.80 4.45 2.61; Si 4.01 1.92 7.31; Si -1.36 3.12 -7.86; Si -4.10 1.92 7.32; Si -1.39 -2.93 -7.98; Si 1.32 3.11 -7.95; Si 1.35 -5.36 -6.67; Si -1.36 -5.36 -6.69; Si -6.80 -5.44 -0.69; Si 1.29 -1.62 8.55; Si -1.41 -1.64 8.57; Ni -2.66 1.31 -8.35; Si 6.65 3.18 5.01; Ni -5.43 -2.26 6.80; Si -6.73 -4.20 -4.32; Ni 2.68 1.30 -8.55; Si 6.71 5.39 -3.11; Si 4.00 5.57 6.16; Si -1.39 -0.45 -9.15; Ni -2.70 4.93 -7.37; Ni -5.45 -1.07 -7.44; Si -4.07 -4.09 7.30; Ni 2.64 4.96 -7.42; Si 1.26 -0.45 -9.21; Si -4.09 -2.91 -7.88; Si 4.00 -2.92 -7.93; Si 3.99 3.12 -7.87; Si -6.74 -5.35 3.75; Ni -5.39 -5.98 -4.94; Ni -0.06 2.58 9.10; Si -4.08 -5.33 -6.74; Ni 0.05 -4.71 -8.35; Si 4.00 -1.64 8.59; Si -4.09 -1.65 8.60; Si 6.72 4.27 -5.57; Si -1.39 4.41 8.57; Si 1.31 4.39 8.60; Si -1.40 0.78 9.74; Ni -0.06 -5.86 7.95; Si 1.31 0.82 9.78; Ni 2.63 -3.45 9.06; Ni -7.93 -5.98 1.75; Ni -2.74 -3.48 9.07; Si 4.04 -0.48 -9.27; Si -4.13 -0.28 -9.29; Ni -2.84 -2.15 -9.57; Ni 2.61 -2.29 -9.65; Ni -0.08 3.73 -9.65; Ni -0.04 -0.99 10.33; Si 3.99 4.38 8.61; Si 1.17 1.84 -10.30; Si -1.65 1.92 -10.28; Si -4.08 0.76 9.75; Si 3.98 0.79 9.81; Si 6.67 5.58 6.16; Si -6.78 -4.06 7.31; Ni 5.34 2.53 9.09; Si 6.68 3.09 -7.97; Si -1.43 5.57 -9.21; Si 1.34 5.54 -9.25; Si -6.72 -5.35 -6.74; Ni -1.41 -4.13 -10.20; Si 1.05 -4.10 -10.28; Si 1.29 -5.24 9.74; Ni -0.18 0.16 -11.15; Ni -4.10 1.89 -10.20; Ni -5.40 -4.72 -8.55; Si -1.39 -5.26 9.75; Si 4.29 1.82 -10.27; Ni -5.42 -5.84 7.98; Si 1.28 -2.81 10.85; Si -1.37 -2.85 10.86; Si -1.42 3.21 10.86; Si 1.28 3.20 10.96; Si -1.31 -1.99 -11.28; Ni 5.24 3.87 -9.57; Si 1.16 -1.80 -11.40; Si 3.96 5.75 -9.28; Si -3.79 -4.20 -10.27; Si 6.66 4.39 8.60; Ni -5.43 -1.01 10.39; Ni -2.73 5.04 10.35; Ni 2.65 5.02 10.39; Si -4.10 -5.23 9.81; Ni -2.73 1.38 11.55; Ni 2.62 1.42 11.58; Si 3.97 -2.83 10.94; Si -4.07 -2.86 10.95; Si 4.01 3.16 10.95; Si -1.54 4.22 -11.40; Si 1.35 4.15 -11.46; Si -1.29 -0.38 12.22; Si -4.09 -1.86 -11.44; Si 4.04 -1.87 -11.46; Si 1.23 -0.27 12.25; Ni -0.04 -4.64 11.55; Si 2.74 2.17 -12.06; Si 6.69 5.57 -9.14; Ni 5.36 0.05 -11.47; Si -1.19 1.90 -12.59; Si 3.99 4.16 -11.44; Ni 2.51 -5.86 -11.15; Si -4.12 -0.41 12.20; Si 4.02 -0.32 12.24; Si -6.77 -5.20 9.77; Ni 2.56 -2.14 12.57; Ni -2.63 -2.16 12.56; Si -6.91 -4.19 -10.30; Ni -0.13 3.88 12.57; Si 6.72 3.17 10.87; Ni -2.72 -5.97 -11.47; Si -1.53 -4.15 -12.47; Si -4.23 1.88 -12.47; Si 1.51 -4.12 -12.59; Si 1.33 5.70 12.24; Ni -5.46 -4.60 11.57; Si -1.46 5.75 12.25; Si -5.34 -3.85 -12.06; Si 6.77 4.04 -11.28; Si 3.96 5.61 12.20; Ni 5.45 3.86 12.56; Si 6.79 5.64 12.22"}, "run_times": ["relaxations with the learned potential PET-MAD, which propose the guest's sites, 3 runs (96 to 252 atoms): 267 to 1,323 s each on 16 vCPUs (AMD EPYC, Intel Xeon).", "r²SCAN relaxation, 2 runs (96 to 97 atoms): 122 to 123 s each on 8 vCPUs (AMD EPYC).", "r²SCAN single point, with a search for lower electronic states, in the DFT code, 2 runs (96 to 97 atoms): 524 to 556 s each on 8 vCPUs (AMD EPYC, Intel Xeon).", "PBEsol stresses of the perfect crystal, for its lattice, in the DFT code (3 atoms): 6 s on 16 vCPUs (AMD EPYC).", "PBEsol single point, with a search for lower electronic states, in the DFT code, 2 runs (96 to 97 atoms): 257 to 288 s each on 8 vCPUs (AMD EPYC, Intel Xeon).", "RPBE stresses of the perfect crystal, for its lattice, in the DFT code (3 atoms): 6 s on 16 vCPUs (AMD EPYC).", "RPBE single point, with a search for lower electronic states, in the DFT code, 2 runs (96 to 97 atoms): 280 to 368 s each on 8 vCPUs (AMD EPYC, Intel Xeon).", "r²SCAN relaxation, 7 runs (252 to 253 atoms): 264 to 369 s each on 16 vCPUs (AMD EPYC, Intel Xeon).", "r²SCAN relaxation, 10 runs (252 to 253 atoms): 16 to 25 s each on one H200.", "r²SCAN single point, with a search for lower electronic states, in the DFT code, 9 runs (252 to 253 atoms): 62 to 105 s each on one H200.", "r²SCAN single point, with a search for lower electronic states, in the DFT code (253 atoms): 64 s on one H100.", "PBEsol single point, with a search for lower electronic states, in the DFT code, 4 runs (252 to 253 atoms): 32 to 54 s each on one H200.", "RPBE single point, with a search for lower electronic states, in the DFT code, 5 runs (252 to 253 atoms): 36 to 71 s each on one H200.", "PBEsol single point, with a search for lower electronic states, in the DFT code (253 atoms): 62 s on one H100."]}